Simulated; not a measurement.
{"material": "amorphous SiO₂/largely crystalline HfO₂ with an oxide layer of 75% Ba and 25% W", "family": "dipole layers between amorphous silica and largely crystalline hafnia", "design": {"dopant": "W", "codopant": "Ba", "share": 75}, "added_cations_1e14_per_cm2": {"Ba": 5.44, "W": 1.81}, "method": "Learned potentials made this structure. NEP89 quenched the two films, and PET-MAD relaxed them, and then, with every mass set to 25 u, melted the middle of the stack at 5000 K, held it at 3200 K for 4.5 ps, cooled it to 1400 K in 9 ps and then to 100 K, and relaxed it. r²SCAN at 500 eV (PAW, Γ point, dipole correction) then relaxed it for up to 12 steps, towards 0.12 eV/Å. Atoms tagged 0 stayed where the potentials put them, and those tagged 2 moved as one body. The undoped stacks' and crystalline oxides' values were calculated beforehand in the DFT code, with the same PAW files. A threshold shift is the vacuum step of a blank, which is the same stack with a layer of HfO₂, less this stack's.", "check_against_measurements": "This method missed its check: for six elements, differences between mean shifts were 0.32 V off, where 0.25 was allowed and predicting no change gives 0.44. That supports a large change's direction, and not its size. The other quantities are unchecked. No measured shift was compared for Ba. No measured shift was compared for W.", "limits": "There is no silicon channel, gate metal or fixed charge, and the layer was put at the interface by hand. The potentials have no explicit long-range electrostatics. PET-MAD's energies favour large dipoles more than r²SCAN's do, so it probably exaggerates differences between layers. The slab's free faces can set its gap. The melt's height is fixed by an assumed volume for each oxide, which the added thickness mostly repeats.", "note": "This is one small glass. Its step scatters from glass to glass by 0.6 to 1.2 V, depending on the layer, so only the mean of many is a prediction. A state's shares are as the DFT code divides it among the atoms, and another division would give other shares.", "zero_of_the_shifts": "The blank only adds HfO₂ to HfO₂, which should shift nothing, yet its vacuum step lies 0.26 ± 0.05 V from that of the stack with no layer, for an unknown cause. So the zero of these shifts is unsure by about that much, and those from the blank were mostly more negative than the measured ones.", "threshold_shift_of_all_cells_V": {"mean": -1.109, "standard_error": 0.077, "cells": 126, "mean_from_the_stack_with_no_layer": -0.844}, "r2SCAN": {"vacuum_step_hafnia_less_silica_eV": -0.454, "slab_gap_eV": 2.412, "highest_filled_state_shares": {"Si": 0.0, "O": 0.94, "Hf": 0.04, "Ba": 0.01, "W": 0.0}, "lowest_empty_state_shares": {"Si": 0.01, "O": 0.39, "Hf": 0.03, "Ba": 0.01, "W": 0.56}, "threshold_shift_V": -1.151, "largest_force_left_eV_per_angstrom": 0.707, "dopants": {"Ba": {"effective_coordination_number": 5.5, "oxygen_bond_angstrom": 2.72, "share_of_its_oxygens_on_Si": 0.52, "share_of_its_oxygens_on_Hf": 0.56}, "W": {"effective_coordination_number": 5.22, "oxygen_bond_angstrom": 1.897, "share_of_its_oxygens_on_Si": 0.36, "share_of_its_oxygens_on_Hf": 0.45}}, "Si_O_Si_bridges": 41, "oxygens_on_one_Si": 13, "O_O_bonds": 0}, "structure_from_the_learned_potentials": {"cell_angstrom": [10.5, 10.5, 30.0], "elements": "Si Si O O Si O O Si O Si Si Si O O O O Si Si O O O O Si O O O O O Si O Si O O O O O Si O Si O Si O O O O O O O O O Si O Si Si Si Si O Si O O O O O Si Si O O O O O O Si O Hf O Hf O O O O O O O O O Hf O Hf Hf O O O O O O Hf Hf O Hf Hf O O O O O O Hf Hf O Hf Hf Hf O O Hf O Hf O O Hf O Hf O O Hf Hf O Hf O O O O O O Hf O O O O Hf O Hf O O O O O O Ba O O O Ba O Ba Ba O Ba O Ba W O O W", "tags": "01100001000110100010110101011010010101101011100000010111000111101101010122212111112121121221121211112112222111212221222222221211222111221122111111111111111111111111", "positions_angstrom": [[4.136, 7.156, 6.303], [9.104, 8.945, 12.625], [6.343, 1.509, 13.286], [8.192, 3.64, 8.621], [0.783, 10.255, 5.955], [3.46, 0.611, 8.987], [5.888, 6.121, 8.521], [1.273, 5.89, 12.205], [10.328, 5.417, 7.9], [1.398, 2.364, 6.448], [1.23, 7.497, 5.874], [9.562, 7.137, 15.298], [9.066, 8.312, 14.14], [1.045, 3.868, 6.024], [2.763, 1.929, 11.189], [9.166, 0.664, 8.82], [3.33, 0.616, 7.379], [4.938, 7.411, 8.918], [4.778, 3.275, 16.411], [4.761, 0.127, 6.84], [7.78, 2.444, 11.206], [8.707, 7.69, 16.616], [5.347, 4.935, 7.499], [3.345, 8.425, 16.161], [4.253, 4.158, 8.408], [8.309, 7.797, 11.715], [7.31, 9.97, 7.056], [1.43, 4.303, 11.817], [9.065, 6.486, 11.116], [4.71, 5.647, 6.184], [8.555, 3.49, 10.208], [0.608, 2.029, 7.829], [0.932, 1.259, 5.319], [0.949, 0.565, 9.945], [3.703, 7.352, 7.862], [1.818, 5.81, 9.323], [5.804, 9.42, 7.124], [3.711, 4.359, 10.871], [2.863, 3.423, 11.86], [8.168, 1.87, 6.674], [10.439, 1.571, 9.215], [9.794, 10.191, 6.551], [9.198, 5.577, 15.073], [8.373, 10.408, 12.554], [0.173, 9.134, 12.183], [0.265, 6.257, 5.43], [1.03, 7.616, 7.503], [5.348, 8.243, 6.056], [2.071, 10.156, 6.973], [5.714, 8.797, 8.628], [7.937, 3.423, 7.048], [10.067, 2.845, 10.149], [8.584, 0.428, 7.298], [2.509, 0.6, 10.321], [3.38, 5.306, 9.58], [1.763, 8.731, 12.192], [6.418, 3.913, 6.871], [10.377, 4.962, 6.337], [2.784, 7.264, 5.446], [4.185, 6.709, 10.16], [1.87, 7.239, 11.533], [8.382, 5.052, 10.761], [0.264, 1.131, 16.128], [0.256, 6.779, 8.668], [7.817, 1.551, 12.651], [2.676, 9.81, 11.331], [2.973, 2.084, 6.75], [9.766, 7.214, 9.796], [0.846, 8.879, 5.104], [10.172, 6.088, 12.215], [8.918, 4.305, 6.093], [1.583, 1.445, 17.02], [3.554, 0.385, 24.832], [10.173, 7.383, 23.369], [6.04, 2.133, 23.069], [6.048, 4.497, 19.623], [6.037, 5.632, 23.076], [7.839, 8.646, 19.376], [2.876, 0.458, 16.871], [2.182, 7.048, 20.747], [2.768, 5.812, 16.296], [9.286, 2.096, 19.432], [0.788, 9.131, 23.076], [2.183, 3.313, 20.909], [0.786, 5.634, 23.082], [7.592, 6.902, 18.166], [5.328, 0.061, 18.713], [2.26, 2.134, 24.461], [3.761, 1.999, 20.686], [8.802, 3.882, 24.837], [8.763, 2.138, 22.873], [6.84, 5.089, 17.747], [2.24, 0.643, 20.817], [3.516, 2.14, 22.877], [4.865, 0.375, 21.272], [10.173, 3.883, 23.366], [0.657, 2.031, 20.423], [9.294, 5.934, 18.822], [5.649, 1.844, 17.532], [7.986, 2.015, 20.832], [6.038, 9.132, 23.074], [5.35, 0.07, 16.263], [6.535, 2.476, 19.313], [3.514, 9.131, 22.88], [3.551, 3.882, 24.835], [8.76, 5.632, 22.88], [2.259, 5.632, 24.466], [2.615, 8.997, 20.804], [3.277, 9.037, 18.862], [5.977, 9.426, 20.258], [2.259, 9.131, 24.464], [9.298, 9.204, 20.706], [8.802, 0.386, 24.827], [8.8, 7.383, 24.839], [7.508, 9.131, 24.462], [7.029, 6.228, 20.091], [10.176, 0.383, 23.36], [6.361, 3.882, 24.887], [3.511, 5.632, 22.879], [7.51, 2.134, 24.457], [3.55, 7.382, 24.834], [4.926, 0.384, 23.362], [6.363, 0.385, 24.887], [1.111, 3.881, 24.893], [8.877, 5.487, 20.791], [7.508, 5.632, 24.464], [5.629, 8.155, 17.695], [3.231, 4.169, 17.526], [1.113, 0.384, 24.887], [1.11, 7.385, 24.896], [6.36, 7.383, 24.889], [9.993, 0.572, 21.327], [9.697, 7.309, 21.299], [0.643, 9.115, 19.97], [4.922, 3.882, 23.362], [8.762, 9.129, 22.879], [10.108, 3.866, 21.213], [7.492, 0.057, 20.972], [0.788, 2.135, 23.074], [4.923, 7.381, 23.363], [7.352, 2.179, 16.604], [2.911, 5.21, 20.547], [4.762, 8.061, 21.026], [7.475, 3.98, 21.061], [4.686, 3.903, 21.19], [0.65, 7.423, 15.552], [3.23, 3.162, 13.376], [4.308, 6.702, 14.298], [8.504, 0.098, 15.683], [2.402, 8.648, 13.672], [4.282, 5.361, 19.047], [1.173, 1.742, 18.56], [9.391, 3.594, 17.49], [8.821, 2.276, 13.687], [6.601, 4.021, 14.787], [4.014, 0.789, 14.063], [1.942, 2.997, 16.49], [1.032, 7.284, 18.168], [1.786, 5.896, 13.734], [0.489, 3.471, 14.302], [2.751, 7.049, 14.936], [1.812, 4.869, 18.845], [3.974, 2.629, 18.77], [4.354, 9.401, 17.38]]}, "structure_after_r2SCAN": {"cell_angstrom": [10.5, 10.5, 30.0], "elements": "Si Si O O Si O O Si O Si Si Si O O O O Si Si O O O O Si O O O O O Si O Si O O O O O Si O Si O Si O O O O O O O O O Si O Si Si Si Si O Si O O O O O Si Si O O O O O O Si O Hf O Hf O O O O O O O O O Hf O Hf Hf O O O O O O Hf Hf O Hf Hf O O O O O O Hf Hf O Hf Hf Hf O O Hf O Hf O O Hf O Hf O O Hf Hf O Hf O O O O O O Hf O O O O Hf O Hf O O O O O O Ba O O O Ba O Ba Ba O Ba O Ba W O O W", "tags": "01100001000110100010110101011010010101101011100000010111000111101101010122212111112121121221121211112112222111212221222222221211222111221122111111111111111111111111", "positions_angstrom": [[4.136, 7.156, 6.303], [9.066, 9.136, 12.51], [6.51, 1.386, 13.314], [8.192, 3.64, 8.621], [0.783, 10.255, 5.955], [3.46, 0.611, 8.987], [5.888, 6.121, 8.521], [1.326, 6.092, 12.447], [10.328, 5.417, 7.9], [1.398, 2.364, 6.448], [1.23, 7.497, 5.874], [9.398, 7.86, 15.425], [8.938, 8.841, 14.12], [1.045, 3.868, 6.024], [2.632, 2.072, 11.094], [9.166, 0.664, 8.82], [3.33, 0.616, 7.379], [4.938, 7.411, 8.918], [4.597, 4.333, 16.781], [4.761, 0.127, 6.84], [7.742, 2.576, 11.174], [8.6, 8.606, 16.693], [5.347, 4.935, 7.499], [3.2, 9.208, 16.172], [4.253, 4.158, 8.408], [8.329, 7.831, 11.752], [7.31, 9.97, 7.056], [1.544, 4.532, 12.005], [9.148, 6.557, 11.171], [4.71, 5.647, 6.184], [8.592, 3.559, 10.2], [0.608, 2.029, 7.829], [0.932, 1.259, 5.319], [0.934, 0.55, 9.908], [3.703, 7.352, 7.862], [1.822, 5.834, 9.33], [5.804, 9.42, 7.124], [3.746, 4.388, 10.874], [2.858, 3.503, 11.875], [8.168, 1.87, 6.674], [10.427, 1.578, 9.214], [9.794, 10.191, 6.551], [8.885, 6.335, 15.362], [8.364, 10.517, 12.064], [0.152, 9.217, 12.095], [0.265, 6.257, 5.43], [1.03, 7.616, 7.503], [5.348, 8.243, 6.056], [2.071, 10.156, 6.973], [5.714, 8.797, 8.628], [7.937, 3.423, 7.048], [10.086, 2.86, 10.147], [8.584, 0.428, 7.298], [2.483, 0.682, 10.297], [3.374, 5.325, 9.587], [1.74, 8.896, 12.181], [6.418, 3.913, 6.871], [10.377, 4.962, 6.337], [2.784, 7.264, 5.446], [4.188, 6.731, 10.166], [1.943, 7.365, 11.652], [8.511, 5.122, 10.745], [0.073, 1.816, 16.367], [0.256, 6.779, 8.668], [7.9, 1.575, 12.53], [2.701, 9.92, 11.313], [2.973, 2.084, 6.75], [9.834, 7.268, 9.829], [0.846, 8.879, 5.104], [10.213, 6.204, 12.326], [8.918, 4.305, 6.093], [1.365, 2.218, 17.256], [3.35, 1.437, 25.011], [9.97, 8.434, 23.548], [5.836, 3.185, 23.247], [5.844, 5.553, 19.752], [5.834, 6.684, 23.255], [7.678, 9.679, 19.499], [2.628, 1.188, 17.169], [1.984, 8.056, 20.917], [2.531, 6.615, 16.612], [9.079, 3.228, 19.636], [0.585, 10.183, 23.255], [1.977, 4.308, 21.121], [0.582, 6.685, 23.261], [7.403, 7.96, 18.296], [5.187, 0.931, 18.83], [2.057, 3.185, 24.639], [3.575, 3.003, 20.901], [8.598, 4.933, 25.016], [8.559, 3.19, 23.052], [6.656, 6.132, 17.881], [2.077, 1.637, 20.99], [3.312, 3.192, 23.055], [4.751, 1.438, 21.438], [9.97, 4.935, 23.544], [0.452, 3.059, 20.608], [9.095, 6.945, 18.985], [5.456, 2.769, 17.69], [7.763, 3.092, 21.003], [5.835, 10.184, 23.252], [5.086, 0.989, 16.377], [6.279, 3.5, 19.469], [3.31, 10.183, 23.059], [3.348, 4.934, 25.014], [8.556, 6.684, 23.059], [2.056, 6.683, 24.644], [2.455, 9.992, 20.941], [3.128, 9.855, 18.979], [5.823, 10.467, 20.434], [2.056, 10.183, 24.643], [9.142, 10.244, 20.847], [8.598, 1.437, 25.006], [8.597, 8.434, 25.018], [7.305, 10.183, 24.64], [6.808, 7.29, 20.21], [9.973, 1.435, 23.539], [6.157, 4.933, 25.065], [3.307, 6.684, 23.058], [7.307, 3.185, 24.636], [3.347, 8.434, 25.012], [4.723, 1.435, 23.541], [6.16, 1.436, 25.065], [0.907, 4.933, 25.071], [8.67, 6.54, 20.961], [7.305, 6.683, 24.642], [5.486, 9.061, 17.669], [2.904, 4.94, 17.82], [0.91, 1.436, 25.066], [0.907, 8.436, 25.075], [6.157, 8.435, 25.068], [9.836, 1.6, 21.5], [9.492, 8.362, 21.467], [0.461, 10.137, 20.072], [4.719, 4.934, 23.54], [8.559, 10.181, 23.057], [9.898, 4.943, 21.408], [7.359, 1.11, 21.095], [0.585, 3.186, 23.252], [4.72, 8.432, 23.542], [7.118, 3.102, 16.7], [2.683, 6.197, 20.758], [4.552, 9.134, 21.18], [7.247, 5.049, 21.208], [4.475, 4.948, 21.356], [0.515, 8.048, 15.619], [3.248, 3.11, 13.354], [4.185, 7.196, 14.605], [8.157, 0.885, 15.746], [2.304, 9.017, 13.685], [4.011, 6.254, 19.211], [0.92, 2.645, 18.754], [9.289, 4.632, 17.579], [9.034, 2.132, 13.529], [6.252, 5.386, 15.283], [4.19, 0.79, 13.873], [1.744, 3.743, 16.648], [0.836, 8.25, 18.326], [1.755, 6.242, 13.996], [0.519, 3.459, 14.316], [2.585, 7.645, 15.134], [1.519, 5.787, 19.076], [3.667, 3.4, 18.951], [4.104, 10.269, 17.46]]}, "run_times": ["melt and quench of 2 cells with the learned potential PET-MAD, 64 runs (164 atoms): 1,806 to 5,911 s each on 4 vCPUs (AMD EPYC, Intel Xeon).", "r²SCAN relaxation, 127 runs (164 atoms): 127 to 850 s each on 16 vCPUs (AMD EPYC, Intel Xeon).", "HSE06 single point, 4 runs (164 atoms): 457 to 719 s each on 16 vCPUs (AMD EPYC)."]}